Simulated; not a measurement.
{"formula": "YRu3Si2", "space_group": "P6/mmm", "property": "magnetic moments under pressure", "method": {"name": "r²SCAN, from cells of slightly less and more volume with the shape and atoms relaxed, at 0 K", "program": "dft", "known_error": "In our tests of r²SCAN on three strongly magnetic metals, the net moment's fall with pressure was within 12% of the measured one in two of them, but three times too small in YFe₂, and in 29 crystals whose d ln m/d ln V was 1 or more, another meta-GGA found no magnetic order in half, and typically differed by a factor of two in the rest."}, "caution": "The crystal's structure or ground state is in some doubt; see the notes after the results.", "structure": {"cell": {"a": 5.52, "c": 3.63}, "sites": [["Y", "1a", 0, 0, 0], ["Ru", "3g", 0.5, 0, 0.5], ["Si", "2c", "1/3", "2/3", 0]], "relaxed_in": "r²SCAN", "starting_structure": "a calculated one from the Materials Project"}, "values": {"log_moment_slope_with_log_volume": 3.37, "hydrostatic_bulk_modulus_GPa": 192}, "ground_state": {"method": "r²SCAN", "program": "dft", "energy_above_hull_meV_per_atom": 113, "magnetic_order": "ferromagnetic", "kind_of_order_is_decided_in_this_method": false}, "notes_on_the_results": {"notes": ["With 2% less and more volume (steps of 0.02 in ln V), and the shape and atoms relaxed, in the same magnetic order, the pressure changes by +4.02 and −3.67 GPa, which is a bulk modulus of 192 GPa. Each 1% of volume changes a by 0.40% and c by 0.20%.", "The integral of the spin density's size, which is 0.22 μB per atom, changes by −6.60% when squeezed and by +6.90% when stretched, so d ln m/d ln V is 3.37. The net moment changes by −0.062 and +0.064 μB per formula unit.", "The remaining notes are on the crystal's structure and ground state.", "The magnetic order is undecided, since the lowest states are too close to rank with confidence. DFT often gives a metal weak moments that the real one lacks, so this one's may not be real.", "The ground state leaves out spin–orbit coupling, which is strong on Ru, and can change or remove the moments, and with them the order and any gap."]}, "run_times": {"this_property": ["r²SCAN relaxation in a fixed cell, 7 runs (6 atoms, 1,134 k-points, spin-polarised, 1 step): 8 to 17 s each on 16 vCPUs (AMD EPYC), summing to 70 s."]}}